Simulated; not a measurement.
{"fragment": "SiHI2", "formula": "SiHI2", "covered_by": "F*, 14 in the cell, or 14.4 a nm²", "face": "CsCl-type RuSi(110)", "about": "Part of a network of reactions for the thermal atomic layer deposition of RuSi on itself. The slab was cut from the crystal at rev-vdW-DF2's lattice (a = 2.931 Å), and is 6.3 Å thick, with its lowest 50% of atoms held and Ru and Si outermost. In rev-vdW-DF2 it had the lowest surface energy of 8 endings of 5 low-index faces that aren't polar, each in its smallest cell, at chemical potentials midway between those of the film's equilibria with its two neighbouring solids. In rev-vdW-DF2's tests of this slab with Cl, CO and an adatom, a finer k-mesh than the energies' moved an energy of adsorption by up to 0.03 eV (1.5%), a wider cell (where the site was the same) by 0.02 eV (1.1%), and more held layers by 0.04 eV (2.2%), where the percentages are of those energies' mean size. The film is taken to be this form of the crystal, though it may grow in another, or be amorphous.", "method": "Plane-wave PAW DFT in our DFT code. rev-vdW-DF2 made the structures and vibrations, from starts that learned potentials proposed, and r²SCAN+rVV10, optB88-vdW and RPBE are single points on those structures. optB88-vdW is close kin to rev-vdW-DF2, so their agreement shows little. RPBE has no dispersion, so it binds large fragments too weakly, to the slab and to each other. A star marks what is adsorbed. Energies are electronic, with no zero-point energy unless they say so. PET-MAD ran with D3 dispersion. The slab is Ru32Si32, with its lowest 32 atoms held, in a cell of 0.97 nm² by 25 Å, with a dipole correction. Its k-mesh is 2×2 shifted for structures and 3×3 for energies, which are extrapolated from a Gaussian smearing of 0.2 eV. Each energy had a search for lower electronic states. rev-vdW-DF2's also tested for a magnet, and the other methods have spin only where it found one. In a bond or a structure the slab's atoms are marked (s) and the layer's (l), and z is from the slab's highest atom under the layer alone. Atoms count as bonded within 1.22 times the sum of their covalent radii plus 0.1 Å, and hollows of different stacking aren't told apart. Wavenumbers are with the slab held still, so by the reduced mass the stretch of a bond to one of its atoms is too low, by up to about half where that atom is much the lighter. The layer is held still too, so the stretch of a heavy atom's bond to one of its light atoms can be several times too low. The layer's copies are spectators, and whatever the equation names is added to them. Every structure has that same count, which stay whole on the slab but are arranged anew, and its energy is taken against the layer alone, as its own search arranged it, which needn't be the lowest way. What is added can squeeze the spectators into the rest of a small cell, which can cost more than on a wide face at this coverage. Only a metal atom that is added, bare or in a complex, may bond to spectators, and not if one of its ligands is their like. Any other bond to one counts as another species, and so as another step. Whether such a layer would form, or last at a process's temperature, isn't tested here.", "the_layer_alone_in_rev-vdW-DF2": {"copies_by_their_bonds": {"F to 1 Si": 8, "F to 1 Ru and 1 Si": 6}, "it_rebuilds_the_face": "It moves atoms of the slab by up to about 1.8 Å."}, "known_errors": ["Against 9 binding energies of H, O and small molecules on Ru, Rh and Ir, derived from measurements, the mean absolute error was 0.33 eV (29% of the mean size) in rev-vdW-DF2, 0.49 (43%) in r²SCAN+rVV10, 0.33 (29%) in optB88-vdW and 0.29 (25%) in RPBE. In rev-vdW-DF2, all of them were too strong. RPBE's error is mostly that of NH₃ and two alkanes, which it binds too weakly or not at all. In rev-vdW-DF2, 7 differences between them of over 0.2 eV (0.61 on average) were 25% off, and 100% had the right sign. So rev-vdW-DF2 missed our pass mark (0.2 eV and 25%, with differences under 50% off and 85% right in sign). Trends between faces are barely tested. No measured case had a halogen, a precursor or a large ligand, or was on Mo or a compound.", "That check is of clean faces. Among spectators only two values were checked, water's binding among O on Ru and CO's barrier to burning among O on Rh (with 0.44 of a layer, against the measured 0.5), and the mean absolute error was 0.18 eV (20% of the mean size) in rev-vdW-DF2, 0.33 (37%) in r²SCAN+rVV10, 0.18 (21%) in optB88-vdW and 0.27 (30%) in RPBE. These are too few for a pass.", "A lower arrangement may exist. A fragment that is no step's reactant has seldom had such a start.", "Of 161 random states and tops on covered faces, a search twice as long from another seed found one lower by over 0.1 eV for 29 (18%), by 1.12 eV at most, and only a higher one for 25. It found one for 1 of the 2 that had none.", "In 14 random cases with no spin in the narrower cells, VASP's r²SCAN+rVV10 gave the saddles' heights over their two ends within 0.008 eV of this program's on average (1.0% of their mean size), and 0.04 eV at worst."], "search": "The learned potential PET-MAD relaxed 128 starts, and then 64 changes to the lowest. Some were set aside, as a spectator rose out of contact with the slab (36 starts); one of the slab's atoms left its site (27 starts); it bonded to a spectator (12 starts); it broke up (5 starts). Another learned potential relaxed the lowest again. DFT relaxed 5 of the proposed structures.", "reaction": "2 HI(g) + SiH4(g) → SiHI2* + 2.5 H2(g)", "its_energy_eV": {"clean": {"rev-vdW-DF2": -3.5, "r²SCAN+rVV10": -3.64, "optB88-vdW": -3.44, "RPBE": -2.15}}, "in_rev-vdW-DF2": {"bonded": "I to 1 Ru and 1 Si; Si to 1 Ru and 1 Si", "bonded_on_the_clean_face": "I to 1 Ru (×2); Si to 1 Ru", "bonds_to_the_slab_Å": {"I1–Ru(s)": [2.88], "I1–Si(s)": [3.09], "Si2–Ru(s)": [2.49], "Si2–Si(s)": [2.76]}, "own_bonds_Å": {"I1–Si2": 2.55, "Si2–H3": 1.48, "Si2–I4": 2.5}, "bader_charge_e": 0.47, "bader_charges_e": {"I1": -0.14, "Si2": 1.52, "H3": -0.58, "I4": -0.34}, "work_function_eV": {"the_layer_alone": 7.17, "with_it": 6.17}, "wavenumbers_cm-1": "50 55 68 79 91 112 226 308 338 737 750 2233", "to_the_nearest_spectators_Å": ["Si2–F(l) 2.61", "I1–F(l) 2.81", "Si2–F(l) 2.87"], "structure_Å": "I1 0.00 0.00 1.07; Si2 -2.51 -0.45 1.07; H3 -2.93 0.85 1.65; I4 -2.40 -1.98 3.03; Si(s) -0.32 -1.10 -1.80; Ru(s) -0.75 1.27 -1.40; Si(s) -5.08 -0.95 0.17; Ru(s) -2.93 -0.88 -1.34; F(l) -5.01 -0.71 1.77; F(l) 2.18 1.64 0.40; F(l) -2.46 -3.13 0.04"}, "doubts": ["Some of these results are doubtful; see the notes after them."], "notes_on_the_results": {"doubts": ["SiHI2*, with the layer, moves an atom of the slab by about 2.3 Å, so it doesn't simply lie on the face as that was cut.", "In rev-vdW-DF2 3 of 5 starts of SiHI2* didn't stay as they were. The lowest of those moved an atom of the surface by 2.5 Å, 0.86 eV below the given state, which may be short-lived.", "The layer itself may not last. In rev-vdW-DF2 a structure of it in which one of the slab's atoms left its site lay 0.85 eV lower, and was set aside."]}, "run_times": ["a search for a fragment's layers with the learned potential PET-MAD (84 atoms): 1,757 s on 16 vCPUs (AMD EPYC).", "anneals by molecular dynamics, and relaxations with a learned potential, and not DFT (78 atoms): 114 s on one shared H100.", "relaxations with a learned potential, and not DFT, 2 runs (78 to 82 atoms): 2 to 4 s each on one shared H100.", "rev-vdW-DF2 relaxation of a slab in our DFT code, 10 runs (78 to 82 atoms): 73 to 349 s each on 16 vCPUs (AMD EPYC, Intel Xeon).", "rev-vdW-DF2 single point on a slab in our DFT code, with a search for lower electronic states, 6 runs (78 to 82 atoms): 18 to 370 s each on 16 vCPUs (AMD EPYC, Intel Xeon).", "a search for a fragment's poses with the learned potential PET-MAD (68 atoms): 401 s on 16 vCPUs (AMD EPYC).", "a search for a fragment's poses among spectators with the learned potential PET-MAD (82 atoms): 812 s on 16 vCPUs (AMD EPYC).", "r²SCAN+rVV10 single point on a slab in our DFT code, with a search for lower electronic states, 3 runs (78 to 82 atoms): 111 to 154 s each on 16 vCPUs (AMD EPYC, Intel Xeon).", "optB88-vdW single point on a slab in our DFT code, with a search for lower electronic states, 3 runs (78 to 82 atoms): 28 to 82 s each on 16 vCPUs (AMD EPYC, Intel Xeon).", "RPBE single point on a slab in our DFT code, with a search for lower electronic states, 3 runs (78 to 82 atoms): 40 to 70 s each on 16 vCPUs (AMD EPYC, Intel Xeon).", "rev-vdW-DF2 force constants of an adsorbate by finite differences in our DFT code (82 atoms): 595 s on 16 vCPUs (Intel Xeon)."]}